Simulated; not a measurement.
{"formula": "Rb2NaGaSb2", "space_group": "Ibam", "property": "band gap under pressure", "method": {"name": "r²SCAN+rVV10, from cells of slightly less and more volume with the shape and atoms relaxed, at 0 K", "program": "dft", "known_error": "In our tests of r²SCAN on nine mostly stiff crystals without moments, the gap's dE/d ln V was on average 1.0 eV from the measured one and its dE/dP 7 meV per GPa, though a soft crystal's error per GPa can be many times that."}, "notes": ["The slopes leave out spin–orbit coupling, which can change them.", "The remaining notes are on the crystal's structure and ground state.", "Without spin–orbit coupling, a narrow gap in r²SCAN+rVV10 of a compound of Sb, Te, Hg or Tl can be too wide as well as too narrow.", "With spin–orbit coupling a gap in r²SCAN+rVV10 is usually too narrow, so it needn't be nearer the real one than the gap without."], "caution": "Some of these results are doubtful; see the notes after them.", "structure": {"cell": {"a": 7.185, "b": 16.045, "c": 7.097}, "sites": [["Rb", "8j", 0.2348, 0.169, 0], ["Na", "4a", 0, 0, 0.25], ["Ga", "4b", 0.5, 0, 0.25], ["Sb", "8j", 0.2052, 0.4064, 0]], "relaxed_in": "r²SCAN+rVV10", "starting_structure": "a calculated one, made by putting other elements into a structure from the Materials Project or the Crystallography Open Database and relaxing it with the learned potential PET-OMat"}, "values": {"gap_slope_with_pressure_meV_per_GPa": -3.2, "gap_slope_with_log_volume_eV": 0.06, "least_direct_gap_slope_with_log_volume_eV": -0.26, "hydrostatic_bulk_modulus_GPa": 20.3}, "ground_state": {"method": "r²SCAN+rVV10", "program": "dft", "energy_above_hull_meV_per_atom": 0, "band_gap_eV": 0.96, "band_gap_with_spin_orbit_eV": 0.84, "magnetic_order": "none"}, "notes_on_the_results": {"notes": ["With 2% less and more volume (steps of 0.02 in ln V), and the shape and atoms relaxed, the pressure changes by +0.43 and −0.38 GPa, which is a bulk modulus of 20.3 GPa. Each 1% of volume changes a by 0.38%, b by 0.35% and c by 0.28%.", "The r²SCAN+rVV10 gap changes by −2 meV when squeezed and by 0 meV when stretched, so dE/d ln V is 0.06 eV and dE/dP is −3.2 meV per GPa. The two sides differ, so that slope is rough.", "The least direct gap changes by +5 meV when squeezed and by −5 meV when stretched, so its dE/d ln V is −0.26 eV and its dE/dP is 12.7 meV per GPa.", "A slope of under 1 eV in the volume is within the method's error, so even its sign is unsure."]}, "run_times": {"this_property": ["r²SCAN+rVV10 relaxation in a fixed cell, 6 runs (12 atoms, 120 k-points): from 8 s (1 step) to 29 s (3 steps) on 16 vCPUs (Intel Xeon), summing to 1.8 min.", "r²SCAN+rVV10 single point with band energies, 3 runs (12 atoms, 72 k-points, bands at 29 k-points): 6 to 16 s each on 16 vCPUs (Intel Xeon), summing to 37 s.", "Together these used 39 vCPU-minutes."]}}